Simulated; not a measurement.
{"formula": "Sc4MgAl3", "space_group": "P4/mmm", "property": "relaxed structure and formation energy", "method": {"name": "r²SCAN", "program": "dft", "known_error": "On alloys and other crystals with few anions or none in our tests, it missed measured formation enthalpies by 0.05 eV per atom and volumes by 1.5% on average. Its competing phases and elements may have used one too. Put on one zero, their energies agreed within 0.13 meV per atom in nine of ten, but about one magnetic run in fifty ended in another state."}, "notes": ["A learned potential took the relaxation's first steps, and DFT finished it. No distortion of lower symmetry was looked for, except any that an order of spins or orbitals brings, so the crystal may be unstable against one.", "The hull is built from a list of measured and predicted phases of these elements, in the same method. Most of those were relaxed by a learned potential and then loosely by DFT, which in a few left the potential's cell as it was.", "In our tests the cohesive energies of 22 transition metals missed by 0.4 eV per atom on average, and a compound carries its elements' errors in proportion.", "The states at the Fermi level are averaged over about 0.1 eV.", "A label such as Al1 counts that element's sites, in the structure's order.", "The formation energy is relative to hcp Sc (ferromagnetic in r²SCAN, unlike the real metal; the moments lower that metal by about 40 meV per Sc atom), hcp Mg and fcc Al.", "Our list of phases has no other structure of this formula, so none was compared."], "structure": {"cell": {"a": 4.82, "c": 6.873}, "sites": [["Sc", "4i", 0, 0.5, 0.2548], ["Mg", "1a", 0, 0, 0], ["Al", "1b", 0, 0, 0.5], ["Al", "1c", 0.5, 0.5, 0], ["Al", "1d", 0.5, 0.5, 0.5]], "relaxed_in": "r²SCAN", "before_relaxation": {"source": "a calculated one from the Alexandria database", "space_group": "P4/mmm", "cell": {"a": 4.837, "c": 6.843}, "sites": [["Sc", "4i", 0, 0.5, 0.2549], ["Mg", "1a", 0, 0, 0], ["Al", "1b", 0, 0, 0.5], ["Al", "1c", 0.5, 0.5, 0], ["Al", "1d", 0.5, 0.5, 0.5]]}}, "values": {"formation_energy_eV_per_atom": -0.39, "energy_above_hull_meV_per_atom": 6, "cohesive_energy_eV_per_atom": 3.96, "band_gap_eV": 0.0, "states_at_fermi_level_per_eV_per_atom": 0.54, "unenhanced_sommerfeld_coefficient_mJ_per_K2_per_mol_of_atoms": 1.28, "density_g_per_cm3": 2.96, "volume_Å3_per_atom": 19.96, "magnetic_order": "none", "dimensions_of_bonding": 3, "is_polar": false, "nearest_neighbours_Å": {"Sc–Al": 2.94, "Sc–Mg": 2.98}, "neighbours": {"Sc": "6 Al (4 at 2.94 and 2 at 2.98 Å), 2 Mg at 2.98 Å and 6 Sc (1 at 3.37, 4 at 3.41 and 1 at 3.50 Å)", "Mg": "8 Sc at 2.98 Å and 6 Al (4 at 3.41 and 2 at 3.44 Å)", "Al1": "8 Sc at 2.94 Å, 4 Al at 3.41 Å and 2 Mg at 3.44 Å", "Al2": "8 Sc at 2.98 Å and 4 Mg at 3.41 Å", "Al3": "8 Sc at 2.94 Å [cube]"}, "lowest_mixture_of_other_formulas": [{"formula": "Sc3MgAl2", "space_group": "P-3m1", "share_of_atoms": 0.5, "formation_energy_eV_per_atom": -0.37, "structure_is_from": "our own calculations"}, {"formula": "Sc6MgAl5", "space_group": "Cmmm", "share_of_atoms": 0.5, "formation_energy_eV_per_atom": -0.424, "structure_is_from": "Alexandria"}], "energy_above_that_mixture_meV_per_atom": 6}, "notes_on_the_results": {"notes": ["The relaxed crystal is itself among the listed phases, one from Alexandria.", "No lower state came from starting with parallel or opposed spins."]}, "run_times": {"relaxation_and_ground_state": ["The learned potential PET-MAD, first guess at the structure, which DFT may not use (8 atoms): 13 s on 4 vCPUs (AMD EPYC).", "r²SCAN single point, 12 runs: from 6 s (8 atoms, 200 k-points, light settings) to 17 s (8 atoms, 192 k-points, spin-polarised, light settings) on 4 vCPUs (AMD EPYC), summing to 2.4 min.", "r²SCAN relaxation (8 atoms, 256 k-points, 4 steps): 21 s on 4 vCPUs (AMD EPYC).", "r²SCAN single point with band energies (8 atoms, 256 k-points, bands at 149 k-points): 16 s on 4 vCPUs (AMD EPYC).", "Together these used 13 vCPU-minutes."]}}